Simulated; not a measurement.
{"formula": "CaIr2GeSi", "space_group": "I4mm", "property": "relaxed structure and formation energy", "method": {"name": "r²SCAN", "program": "our DFT code", "known_error": "On alloys and other crystals with few anions or none in our tests, it missed measured formation enthalpies by 0.05 eV per atom and volumes by 1.5% on average. Its competing phases and elements may have used one too. Put on one zero, their energies agreed within 0.13 meV per atom in nine of ten, but about one magnetic run in fifty ended in another state."}, "notes": ["A learned potential took the relaxation's first steps, and DFT finished it. No distortion of lower symmetry was looked for, except any that an order of spins or orbitals brings, so the crystal may be unstable against one.", "The values with spin–orbit coupling rest on a further run, with no atom moved. All the others leave it out. In our tests on six compounds, our DFT code and VASP differed by 0.01 eV per atom on average in the coupling's effect on the formation energy.", "The hull is built from a list of measured and predicted phases of these elements, in the same method. Most of those were relaxed by a learned potential and then loosely by DFT, which in a few left the potential's cell as it was.", "In our tests the cohesive energies of 22 transition metals missed by 0.4 eV per atom on average, and a compound carries its elements' errors in proportion.", "The states at the Fermi level are averaged over about 0.1 eV.", "The formation energy is relative to fcc Ca, fcc Ir, diamond Ge and diamond Si.", "Our list of phases has no other structure of this formula, so none was compared."], "values": {"formation_energy_eV_per_atom": -0.887, "energy_above_hull_meV_per_atom": 0, "cohesive_energy_eV_per_atom": 5.86, "band_gap_eV": 0.0, "states_at_fermi_level_per_eV_per_atom": 0.25, "unenhanced_sommerfeld_coefficient_mJ_per_K2_per_mol_of_atoms": 0.59, "density_g_per_cm3": 10.1, "volume_Å3_per_atom": 17.27, "magnetic_order": "none", "formation_energy_with_spin_orbit_eV_per_atom": -0.865, "band_gap_with_spin_orbit_eV": 0.0, "states_at_fermi_level_with_spin_orbit_per_eV_per_atom": 0.25, "dimensions_of_bonding": 3, "is_polar": true, "nearest_neighbours_Å": {"Ir–Si": 2.37, "Ir–Ge": 2.47, "Ca–Ge": 3.16}, "neighbours": {"Ca": "4 Ge at 3.16 Å, 4 Si at 3.20 Å and 8 Ir (4 at 3.23 and 4 at 3.31 Å) [1 more Si at 3.76 Å]", "Ir": "2 Si at 2.37 Å, 2 Ge at 2.47 Å, 4 Ir at 2.91 Å and 4 Ca (2 at 3.23 and 2 at 3.31 Å)", "Ge": "4 Ir at 2.47 Å, 1 Si at 2.55 Å and 4 Ca at 3.16 Å", "Si": "4 Ir at 2.37 Å, 1 Ge at 2.55 Å and 4 Ca at 3.20 Å [1 more Ca at 3.76 Å]"}, "lowest_mixture_of_other_formulas": [{"formula": "CaIr2Ge2", "space_group": "I4/mmm", "share_of_atoms": 0.5, "formation_energy_eV_per_atom": -0.736, "structure_is_from": "the Materials Project"}, {"formula": "CaIr2Si2", "space_group": "I4/mmm", "share_of_atoms": 0.5, "formation_energy_eV_per_atom": -1.022, "structure_is_by_analogy": true}], "energy_above_that_mixture_meV_per_atom": -8}, "structure": {"cell": {"a": 4.12, "c": 10.174}, "sites": [["Ca", "2a", 0, 0, 0], ["Ir", "4b", 0, 0.5, 0.2449], ["Ge", "2a", 0, 0, 0.3794], ["Si", "2a", 0, 0, 0.6305]], "relaxed_in": "r²SCAN", "before_relaxation": {"source": "a guess, made by putting other elements into another crystal's structure, and relaxing or resizing it with learned potentials", "space_group": "I4mm", "cell": {"a": 4.128, "c": 10.199}, "sites": [["Ca", "2a", 0, 0, 0], ["Ir", "4b", 0, 0.5, 0.2441], ["Ge", "2a", 0, 0, 0.3775], ["Si", "2a", 0, 0, 0.6303]]}}, "notes_on_the_results": {"notes": ["The relaxed crystal is itself among the listed phases, one built by analogy with a form of EuIr₂GeSi.", "No lower state came from starting with parallel spins."]}, "run_times": {"relaxation_and_ground_state": ["The learned potential PET-MAD, first guess at the structure, which DFT may not use (5 atoms): 14 s on 4 vCPUs (AMD EPYC).", "Our DFT code, r²SCAN single point, 5 runs (5 atoms): from 9 s (400 k-points, light settings) to 13 s (972 k-points) on 4 vCPUs (AMD EPYC), summing to 55 s.", "Our DFT code, r²SCAN relaxation, 2 runs (5 atoms): 18 s (512 k-points, 6 steps) and 25 s (972 k-points, 5 steps) on 4 vCPUs (AMD EPYC).", "Our DFT code, r²SCAN single point with band energies (5 atoms, 512 k-points, bands at 210 k-points): 27 s on 4 vCPUs (AMD EPYC).", "Our DFT code, r²SCAN single point with density of states (5 atoms, 243 k-points, 1,944-point k-mesh for the density of states): 12 s on 4 vCPUs (AMD EPYC).", "Our DFT code, r²SCAN+SOC single point with density of states (5 atoms, 243 k-points, 1,944-point k-mesh for the density of states): 19 s on 16 vCPUs (AMD EPYC).", "Together these used 15 vCPU-minutes."]}}